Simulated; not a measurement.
{"formula": "ZrTa3Nb4", "space_group": "P4/mmm", "property": "orbital make-up of the electronic states", "method": {"name": "r²SCAN, with Löwdin's projections of the states", "program": "our DFT code", "known_error": "In our tests on 61 crystals, our DFT code and VASP agreed within 0.05 eV on a centre and 1 point on a share nine times in ten, but another choice of orbitals often changes a share by 10 to 60% of itself, and typically moves a centre by 0.1 eV, or by 0.3 for an early metal's d and 0.7 for a metal's p."}, "notes": ["Our DFT code projects the states on free atoms' orbitals, made orthogonal by Löwdin's method, and our own script averages over energy, so counts and shares are approximate.", "A shell's centre is the mean energy of the middle 80% of its filled states, over all its element's atoms, and its marks are the means around their 10% and 90% points. Its count includes its share of the bonds, so a formally empty shell has one too.", "Energies are from the Fermi level, and states are counted down to −17 eV. A shell may have gaps between its marks, so its centre is a mean and needn't be a level. Weight in a distant band can pull a mark far out, and the centre too.", "Densities of states are of both spins, and are converged to about 5%, except beside narrow peaks and in dips. Those at the Fermi level are averaged over about 0.1 eV, so beside a steep edge they take in its tail.", "The rest of the states lies in shells that aren't named, such as most elements' outer s, or in no orbital, as between the atoms. Most metals' empty p shells aren't projected on, so their neighbours' counts and shares take in part of that weight.", "These states are calculated without spin–orbit coupling, which would split Ta 5d."], "structure": {"cell": {"a": 4.703, "c": 6.709}, "sites": [["Zr", "1a", 0, 0, 0], ["Ta", "1b", 0, 0, 0.5], ["Ta", "1c", 0.5, 0.5, 0], ["Ta", "1d", 0.5, 0.5, 0.5], ["Nb", "4i", 0, 0.5, 0.2587]], "relaxed_in": "r²SCAN", "starting_structure": "a calculated one from the Alexandria database"}, "values": {"filled_shells": {"Zr 4d": {"electrons_per_atom": 3.1, "centre_eV": -1.57, "lower_mark_eV": -3.4, "upper_mark_eV": -0.2}, "Ta 5d": {"electrons_per_atom": 3.9, "centre_eV": -1.61, "lower_mark_eV": -3.3, "upper_mark_eV": -0.3}, "Nb 4d": {"electrons_per_atom": 4.3, "centre_eV": -1.63, "lower_mark_eV": -3.4, "upper_mark_eV": -0.3}}, "states_at_the_fermi_level_per_eV_per_atom": 1.53, "mean_states_per_eV_per_atom_in_ranges_from_the_fermi_level": {"−1.5 to 0 eV": 1.55, "−0.3 to 0 eV": 1.72, "0 to 0.3 eV": 1.3, "0 to 1.5 eV": 0.7}, "shares_at_the_fermi_level_percent": {"Nb 4d": 46, "Ta 5d": 28, "Zr 4d": 12, "the rest": 15}, "states_at_the_fermi_level_per_eV_per_atom_of_its_element": {"Zr 4d": 1.42, "Ta 5d": 1.13, "Nb 4d": 1.39}}, "ground_state": {"method": "r²SCAN", "program": "our DFT code", "energy_above_hull_meV_per_atom": 58, "magnetic_order": "none"}, "notes_on_the_results": {"notes": ["Within 1.5 eV of the Fermi level the density of states, per eV and atom and averaged over about 0.1 eV, is highest (1.86) at −1.25 eV. It stays above half of that from −1.68 to +0.47 eV, which reaches beyond those 1.5 eV. Within 1.5 eV of the Fermi level it is lowest (0.32) at +1.15 eV."]}, "run_times": {"this_property": ["Our DFT code, r²SCAN single point with density of states (8 atoms, 384 k-points, 1,960-point k-mesh for the density of states): 17 s on 16 vCPUs (AMD EPYC)."]}}